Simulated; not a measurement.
{"formula": "C10H21ClCuN3Si", "space_group": "P-1", "property": "effective masses", "method": {"name": "r²SCAN+rVV10 without spin–orbit coupling or phonons, as the bare bands' conductivity masses, averaged over each edge's carriers at 300 K", "program": "The DFT code and BoltzTraP2 26.3.1"}, "notes": ["A carrier's mass is the harmonic mean over directions.", "The distance to the next band is the least at one k-point, among the states within 0.1 eV of the edge.", "A density-of-states mass gives the effective density of states at 300 K, and can lie under the conductivity mass where a band isn't parabolic.", "Values are capped at 50 mₑ. A heavier mass is only rough, and the interpolation's noise can make it far too light.", "Coordinates of k are in the reciprocal axes of the conventional cell.", "The remaining notes are on the crystal's structure and ground state.", "r²SCAN binds monovalent Cu in halides too weakly against divalent Cu and the metal, by 0.3 to 0.5 eV for each Cu atom in our tests against measurement. So it makes the real CuCl, CuBr and CuI unstable, and halides with less Cu too stable.", "r²SCAN+rVV10 puts Cu's and Ag's filled d levels too high, so such a compound's gap is typically 0.6 to 1.1 eV too narrow, and can close."], "caution": "Some of these results are doubtful; see the notes after them.", "values": {"electron_mass_mₑ": 2.3, "electron_masses_by_direction_mₑ": {"at 17° from the normal to the ac plane": 1.6, "at 27° from [10−1]": 2.8, "at 7° from [101]": 3.0}, "electron_density_of_states_mass_mₑ": 2.1, "effective_density_of_conduction_states_at_300_K_per_cm3": 7.4e+19, "conduction_bottom_at": "zone-boundary point k = (0.5, 0, 0)", "distance_to_the_next_conduction_band_eV": 0.32, "hole_mass_mₑ": 20, "hole_masses_by_direction_mₑ": {"at 5° from b": 9.0, "at 24° from a": 33, "at 15° from the normal to the ab plane": "over 50"}, "hole_density_of_states_mass_mₑ": 11, "effective_density_of_valence_states_at_300_K_per_cm3": 9.6e+20, "valence_top_at": "zone-boundary point k = (0.5, −0.5, 0.5)", "distance_to_the_next_valence_band_eV": 0.01}, "structure": {"cell": {"a": 7.592, "b": 9.474, "c": 10.372, "alpha": 110.89, "beta": 96.8, "gamma": 106.54}, "sites": [["N", "2i", 0.0431, 0.3077, 0.1387], ["N", "2i", 0.1601, 0.543, 0.8423], ["N", "2i", 0.1587, 0.5852, 0.278], ["H", "2i", 0.0291, 0.1908, 0.4009], ["H", "2i", 0.0233, 0.8934, 0.0502], ["H", "2i", 0.1015, 0.4032, 0.4924], ["H", "2i", 0.138, 0.9406, 0.3327], ["H", "2i", 0.1521, 0.9251, 0.925], ["H", "2i", 0.182, 0.2895, 0.5739], ["H", "2i", 0.1884, 0.1954, 0.2295], ["H", "2i", 0.2084, 0.7466, 0.1117], ["H", "2i", 0.2668, 0.2356, 0.0883], ["H", "2i", 0.2708, 0.0383, 0.5125], ["H", "2i", 0.2853, 0.655, 0.6128], ["H", "2i", 0.3495, 0.5585, 0.1472], ["H", "2i", 0.3756, 0.9507, 0.3755], ["H", "2i", 0.3697, 0.7552, 0.8575], ["H", "2i", 0.3617, 0.8673, 0.6774], ["H", "2i", 0.3743, 0.9186, 0.1081], ["H", "2i", 0.3671, 0.4643, 0.3997], ["H", "2i", 0.4354, 0.6677, 0.9707], ["H", "2i", 0.4542, 0.6954, 0.3251], ["H", "2i", 0.48, 0.7612, 0.5644], ["H", "2i", 0.5134, 0.4352, 0.2798], ["Cu", "2i", 0.1967, 0.3525, 0.8246], ["Si", "2i", 0.1641, 0.7458, 0.4358], ["C", "2i", 0.0089, 0.4474, 0.1909], ["C", "2i", 0.0612, 0.2898, 0.5057], ["C", "2i", 0.0977, 0.8404, 0.9728], ["C", "2i", 0.2203, 0.2863, 0.1851], ["C", "2i", 0.2442, 0.9366, 0.4108], ["C", "2i", 0.257, 0.8059, 0.0425], ["C", "2i", 0.3187, 0.6951, 0.926], ["C", "2i", 0.3448, 0.5788, 0.2576], ["C", "2i", 0.3411, 0.7568, 0.5846], ["C", "2i", 0.3745, 0.4424, 0.2901], ["Cl", "2i", 0.2514, 0.1419, 0.8016]], "relaxed_in": "r²SCAN+rVV10", "starting_structure": "a measured one from the Crystallography Open Database"}, "ground_state": {"method": "r²SCAN+rVV10", "program": "dft", "energy_above_hull_meV_per_atom": 157, "magnetic_order": "none"}, "notes_on_the_results": {"notes": ["Holes, whose edge lies at the zone-boundary point k = (0.5, −0.5, 0.5): 9.00 mₑ at 5° from b, 32.8 at 24° from a and 82 at 15° from the normal to the ab plane, with a harmonic mean of 19.5. Their density-of-states mass, with all bands and valleys, is 11.4 mₑ. At the edge's own wavevector, the next band lies 0.05 eV lower. Among the states within 0.1 eV of the edge, that vertical distance falls to about 0.01 eV.", "The remaining notes are on the crystal's structure and ground state.", "Its volume ends 7% smaller than in the measured structure from which it began. The calculation leaves out thermal and zero-point expansion."], "on_the_method": {"known_error": "We have no test on crystals of molecules or on bands as narrow as its holes', whose masses depend strongly on the functional, and whose real carriers often hop as small polarons."}}, "run_times": {"this_property": ["r²SCAN+rVV10 single point with band energies, 5 runs (74 atoms, 18 k-points): from 33 s (bands at 50 k-points) to 2.1 min (bands at 320 k-points) on 16 vCPUs, summing to 6.1 min.", "BoltzTraP2, band interpolation and Boltzmann transport (74 atoms, 7 bands, 390 irreducible k-points): 6 s on 4 vCPUs (AMD EPYC).", "Together these used 97 vCPU-minutes."]}}